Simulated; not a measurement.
{"formula": "ZnAlAsSe", "space_group": "R3m", "property": "point defect", "of": {"defect": "As vacancy"}, "method": {"name": "HSE06 supercell at one k-point, with the atoms held where r²SCAN left them after a search in PBEsol, and corrected for its size", "program": "VASP 6.6.1, with our DFT code for the band gap and the permittivities, and pydefect 0.10.1 for the correction", "known_error": "Seven anion vacancies' levels were 0.5 eV from measured ones on average."}, "notes": ["Only the nearest neighbours are listed, so longer bonds may be left out.", "The remaining notes are on the crystal's structure and ground state.", "The gap in r²SCAN is typically 20 to 30% too narrow, by our tests."], "caution": "Some of these results are doubtful; see the notes after them.", "structure": {"cell": {"a": 4.011, "c": 19.629}, "sites": [["Zn", "3a", 0, 0, 0], ["Al", "3a", 0, 0, 0.496], ["As", "3a", 0, 0, 0.1234], ["Se", "3a", 0, 0, 0.6205]], "relaxed_in": "r²SCAN", "starting_structure": "a calculated one, made by putting other elements into a structure from the Materials Project or the Crystallography Open Database and relaxing it with the learned potential PET-OMat"}, "values": {"host_band_gap_eV": 2.42, "stable_charges": [3, 1, -1], "further_charges_may_be_stable": true, "transition_levels": [{"charges": "+3/+1", "above_valence_band_eV": 0.62, "below_conduction_band_eV": 1.8}, {"charges": "+1/-1", "above_valence_band_eV": 1.25, "below_conduction_band_eV": 1.17}]}, "ground_state": {"method": "r²SCAN", "program": "our DFT code", "energy_above_hull_meV_per_atom": 1, "magnetic_order": "none"}, "notes_on_the_results": {"notes": ["Charges from +3 to −3 were calculated, in a supercell of 48 atoms whose images lie 10.6 Å apart. There, at one mean-value k-point, away from Γ, VASP relaxed 19 defect structures with PBEsol, and then, with r²SCAN, the best at each charge that the defect held. A relaxation stops, often at its first step in the second functional, once it is predicted to gain under 4 meV more in the first or 8 meV in the second, and that gain is counted. One that runs out of steps may have up to 50 meV left. The size correction (after Kumagai and Oba) uses a static permittivity of 10.0.", "VASP then ran HSE06 on seven of the defect's structures and on the perfect cell, with the atoms held. Those are the states that were stable in r²SCAN or might become so, and the hybrid hasn't tested any other charge. The valence-band top is the perfect cell's highest level, moved by r²SCAN's step from its k-point to the true top, and the gap of 2.4 eV is HSE06's by our DFT code.", "As the Fermi level rises through the gap, the defect's charge goes from +3 to +1, then −1. (+3/+1) lies 0.62 eV above the valence-band top and 1.80 eV below the conduction-band bottom. It takes more than one electron at once (negative U), and there the charge +2 lies 0.18 eV higher. (+1/−1) lies 1.25 eV above the valence-band top and 1.17 eV below the conduction-band bottom. It takes more than one electron at once, but there the charge 0 lies 0.04 eV higher, so near that a negative U isn't shown.", "Counting from the valence-band top, the study from r²SCAN's energies, in the same gap, has (+3/+1) at 0.54 eV; (+1/−1) at 1.21 eV; (−1/−3) at 2.37 eV.", "At a charge of +3, its nearest Zn (at first 2.42 Å away) moves about 0.7 Å outwards, and its 3 nearest Al (at first 2.44 Å away) move about 0.6 Å outwards. At a charge of +1, its nearest Zn (at first 2.42 Å away) moves about 0.65 Å outwards, and its 3 nearest Al (at first 2.44 Å away) move by 0.1 to 0.3 Å inwards. At a charge of −1, one Zn atom nearby moves 1.1 Å, and then has 1 Al at 2.56 Å and 2 Se at 2.62 Å.", "The study in r²SCAN has these doubts, which the hybrid hasn't tested. With the Fermi level at the valence-band top, Se on As's site and a distant vacancy of Se together cost 1.6 eV less, so there this vacancy may turn into such a pair.", "HSE06 often makes so wide a gap too narrow, by a few tenths of an eV or, in the widest, by over 2 eV, so levels may lie further from one edge or both than is given, and one just inside the true gap may be missed."]}, "run_times": {"this_property": ["Our DFT code, r²SCAN single point (4 atoms, 108 k-points): 3 s on 4 vCPUs (AMD EPYC 9R45).", "Our DFT code, HSE06 single point (4 atoms, 108 k-points): 9 s on 16 vCPUs (AMD EPYC).", "Our DFT code, r²SCAN single point with band energies (4 atoms, 196 k-points, bands at 4 k-points): 8 s on 4 vCPUs (AMD EPYC).", "Our DFT code, r²SCAN DFPT Γ-point phonons, permittivity and Born charges with their ground state (4 atoms, 196 k-points, further k-points of its own for the field's response): 57 s on 4 vCPUs (Intel Xeon 6975P-C).", "pydefect, finite-size charge corrections, 28 runs: 2 to 3 s each on 4 vCPUs (AMD EPYC), summing to 68 s.", "Its runs, timed or not, include those on the perfect crystal, and the semilocal search for the defect's structures."]}}